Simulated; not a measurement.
{"formula": "Ti3Rh4Cu", "space_group": "R-3m", "property": "electric field gradients and quadrupole couplings", "method": {"name": "r²SCAN", "program": "dft", "known_error": "In our tests on 74 crystals, 83 quadrupole couplings of various elements lay typically 10% from the measured ones, and within 25% four times in five, though small ones can be far off."}, "notes": ["The gradients are for atoms at rest. Vzz is the tensor's principal value of largest size. A coupling is the size of eQVzz/h, for the isotope's tabulated quadrupole moment Q (Stone, IAEA, INDC(NDS)-0833, 2021). A site's number counts its element's sites in the structure's order."], "structure": {"cell": {"a": 4.305, "c": 21.161}, "sites": [["Ti", "3a", 0, 0, 0], ["Ti", "6c", 0, 0, 0.2422], ["Rh", "6c", 0, 0, 0.1196], ["Rh", "6c", 0, 0, 0.3712], ["Cu", "3b", 0, 0, 0.5]], "relaxed_in": "r²SCAN", "starting_structure": "a guess, made by putting other elements into another crystal's structure, and relaxing or resizing it with learned potentials"}, "values": {"sites": {"Ti1": {"Vzz_1e21_V_per_m2": 0.2, "asymmetry": 0.0, "isotope": "49Ti", "quadrupole_coupling_size_MHz": 1.18, "highest_NQR_line_MHz": 0.253}, "Ti2": {"Vzz_1e21_V_per_m2": 0.57, "asymmetry": 0.0, "isotope": "49Ti", "quadrupole_coupling_size_MHz": 3.43, "highest_NQR_line_MHz": 0.734}, "Rh1": {"Vzz_1e21_V_per_m2": 6.23, "asymmetry": 0.0}, "Rh2": {"Vzz_1e21_V_per_m2": -3.23, "asymmetry": 0.0}, "Cu": {"Vzz_1e21_V_per_m2": -0.28, "asymmetry": 0.0, "Vzz_axis": "along c (towards a neighbouring Rh)", "isotope": "63Cu", "quadrupole_coupling_size_MHz": 1.51, "highest_NQR_line_MHz": 0.755}}}, "ground_state": {"method": "r²SCAN", "program": "dft", "energy_above_hull_meV_per_atom": 0, "magnetic_order": "none"}, "notes_on_the_results": {"notes": ["By Löwdin's projections, Cu's d orbitals hold 9.73 electrons, and dxy + dx²−y² − (dxz + dyz)/2 − dz² is −0.01, with z along the axis of Vzz. These counts move charge from anions to cations, so they compare only between sites with like neighbours, and to about 0.03 electron. A positive imbalance makes Vzz more positive, but uneven p orbitals, which aren't counted, often outweigh it.", "At Ti1, Ti2, Rh1 and Rh2, a coarser mesh of k-points may change the gradient by up to a quarter, or by 0.04 × 10²¹ V/m² where it is small."]}, "run_times": {"this_property": ["r²SCAN single point with electric field gradients (8 atoms, 4,000 k-points): 24 s on 16 vCPUs (AMD EPYC).", "r²SCAN single point with electric field gradients (8 atoms, 1,728 k-points): 28 s on 4 vCPUs (AMD EPYC).", "r²SCAN single point (8 atoms, 864 k-points): 29 s on 4 vCPUs (AMD EPYC).", "Together these used 10 vCPU-minutes."]}}